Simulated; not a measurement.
{"formula": "Ba2CaCuGa2F14", "space_group": "C2/c", "property": "infrared spectrum", "method": {"name": "r²SCAN, from the harmonic vibrations at Γ and the Born charges, with those charges from Berry phases, and with the electronic permittivity in HSE06", "program": "dft", "known_error": "In our tests of r²SCAN on 200 measured infrared and Raman lines of 41 crystals, half of the frequencies were within 1.6% and nine in ten within 7%, soft ones worst, but no intensity was compared with a measurement; none of those tests was on a magnet."}, "notes": ["In our tests HSE06's electronic permittivity was 5% below the measured one in MnO, and 7 to 25% below PBEsol+U's in four oxides.", "By symmetry, the optical modes are 28Ag + 29Bg, seen in Raman spectra alone; and 30Au + 30Bu, seen in infrared spectra alone.", "Only a few kinds of bond are examined in naming a mode's motion, so it may also stretch others.", "The lines are at their harmonic, transverse frequencies. Stability away from Γ wasn't calculated. Intensities are areas, averaged over directions and for a mole of the formula as it's written. A relative one has the largest as 100, and is null where symmetry forbids the line. Brackets give the direction of the field that is absorbed. Only the main shares of the kinetic energy are given.", "The remaining notes are on the crystal's structure and ground state.", "r²SCAN can choose the wrong magnetic order, or give one to a crystal that really has none."], "caution": "Some of these results are doubtful; see the notes after them.", "values": {"infrared_active_lines": 60, "strongest_line_cm-1": 491, "its_intensity_km_per_mol": 470, "total_intensity_km_per_mol": 4636, "highest_polar_longitudinal_frequency_cm-1": 588, "lines": [{"frequency_cm-1": 44, "symmetry": "Au (∥ b)", "relative_intensity": 1, "raman_active": false, "kinetic_energy": "F 38%, Ba 34%, Cu 15%"}, {"frequency_cm-1": 49, "symmetry": "Ag", "relative_intensity": null, "raman_active": true, "kinetic_energy": "Ba 64%, F 21%"}, {"frequency_cm-1": 51, "symmetry": "Bu (⊥ b)", "relative_intensity": 3, "raman_active": false, "kinetic_energy": "Ba 42%, F 34%"}, {"frequency_cm-1": 53, "symmetry": "Bg", "relative_intensity": null, "raman_active": true, "kinetic_energy": "Ba 48%, F 27%, Ga 16%"}, {"frequency_cm-1": 63, "symmetry": "Bg", "relative_intensity": null, "raman_active": true, "kinetic_energy": "Ba 62%, F 33%"}, {"frequency_cm-1": 65, "symmetry": "Ag", "relative_intensity": null, "raman_active": true, "kinetic_energy": "F 55%, Ba 35%"}, {"frequency_cm-1": 65, "symmetry": "Bu (⊥ b)", "relative_intensity": 10, "raman_active": false, "kinetic_energy": "F 47%, Ba 41%"}, {"frequency_cm-1": 79, "symmetry": "Ag", "relative_intensity": null, "raman_active": true, "kinetic_energy": "Ba 79%"}, {"frequency_cm-1": 80, "symmetry": "Bg", "relative_intensity": null, "raman_active": true, "kinetic_energy": "F 61%, Ba 26%"}, {"frequency_cm-1": 83, "symmetry": "Au (∥ b)", "relative_intensity": 7, "raman_active": false, "kinetic_energy": "Ba 69%, F 20%"}, {"frequency_cm-1": 88, "symmetry": "Au (∥ b)", "relative_intensity": 0, "raman_active": false, "kinetic_energy": "F 46%, Ba 37%"}, {"frequency_cm-1": 89, "symmetry": "Bg", "relative_intensity": null, "raman_active": true, "kinetic_energy": "Ba 72%, F 18%"}, {"frequency_cm-1": 91, "symmetry": "Bu (⊥ b)", "relative_intensity": 5, "raman_active": false, "kinetic_energy": "Ba 38%, F 36%, Cu 19%"}, {"frequency_cm-1": 92, "symmetry": "Ag", "relative_intensity": null, "raman_active": true, "kinetic_energy": "F 57%, Ba 23%, Ga 18%"}, {"frequency_cm-1": 97, "symmetry": "Au (∥ b)", "relative_intensity": 12, "raman_active": false, "kinetic_energy": "Ba 66%, F 21%"}, {"frequency_cm-1": 98, "symmetry": "Bu (⊥ b)", "relative_intensity": 18, "raman_active": false, "kinetic_energy": "F 52%, Ba 25%"}, {"frequency_cm-1": 104, "symmetry": "Ag", "relative_intensity": null, "raman_active": true, "kinetic_energy": "Ba 42%, F 35%, Ga 21%"}, {"frequency_cm-1": 107, "symmetry": "Bg", "relative_intensity": null, "raman_active": true, "kinetic_energy": "F 56%, Ba 25%, Ga 17%"}, {"frequency_cm-1": 112, "symmetry": "Bg", "relative_intensity": null, "raman_active": true, "kinetic_energy": "F 52%, Ga 31%"}, {"frequency_cm-1": 115, "symmetry": "Au (∥ b)", "relative_intensity": 0, "raman_active": false, "kinetic_energy": "F 64%"}, {"frequency_cm-1": 124, "symmetry": "Bg", "relative_intensity": null, "raman_active": true, "kinetic_energy": "F 79%"}, {"frequency_cm-1": 126, "symmetry": "Bu (⊥ b)", "relative_intensity": 11, "raman_active": false, "kinetic_energy": "F 69%, Ba 18%"}, {"frequency_cm-1": 128, "symmetry": "Bu (⊥ b)", "relative_intensity": 18, "raman_active": false, "kinetic_energy": "Cu 42%, F 34%"}, {"frequency_cm-1": 129, "symmetry": "Au (∥ b)", "relative_intensity": 2, "raman_active": false, "kinetic_energy": "F 45%, Cu 29%, Ga 19%"}, {"frequency_cm-1": 131, "symmetry": "Bu (⊥ b)", "relative_intensity": 32, "raman_active": false, "kinetic_energy": "F 37%, Ba 34%, Cu 24%"}, {"frequency_cm-1": 133, "symmetry": "Ag", "relative_intensity": null, "raman_active": true, "kinetic_energy": "F 76%"}, {"frequency_cm-1": 135, "symmetry": "Au (∥ b)", "relative_intensity": 3, "raman_active": false, "kinetic_energy": "F 54%, Cu 33%"}, {"frequency_cm-1": 135, "symmetry": "Ag", "relative_intensity": null, "raman_active": true, "kinetic_energy": "F 76%"}, {"frequency_cm-1": 139, "symmetry": "Bu (⊥ b)", "relative_intensity": 8, "raman_active": false, "kinetic_energy": "F 56%, Cu 18%"}, {"frequency_cm-1": 145, "symmetry": "Ag", "relative_intensity": null, "raman_active": true, "kinetic_energy": "F 54%, Ga 25%, Ba 17%"}, {"frequency_cm-1": 146, "symmetry": "Bg", "relative_intensity": null, "raman_active": true, "kinetic_energy": "F 84%"}, {"frequency_cm-1": 148, "symmetry": "Au (∥ b)", "relative_intensity": 0, "raman_active": false, "kinetic_energy": "F 75%"}, {"frequency_cm-1": 150, "symmetry": "Au (∥ b)", "relative_intensity": 18, "raman_active": false, "kinetic_energy": "Cu 40%, F 35%, Ga 16%"}, {"frequency_cm-1": 153, "symmetry": "Bg", "relative_intensity": null, "raman_active": true, "kinetic_energy": "F 54%, Ga 26%, Ba 17%"}, {"frequency_cm-1": 157, "symmetry": "Au (∥ b)", "relative_intensity": 2, "raman_active": false, "kinetic_energy": "F 68%"}, {"frequency_cm-1": 157, "symmetry": "Ag", "relative_intensity": null, "raman_active": true, "kinetic_energy": "F 92%"}, {"frequency_cm-1": 163, "symmetry": "Bu (⊥ b)", "relative_intensity": 3, "raman_active": false, "kinetic_energy": "F 79%"}, {"frequency_cm-1": 167, "symmetry": "Bg", "relative_intensity": null, "raman_active": true, "kinetic_energy": "F 73%, Ca 16%"}, {"frequency_cm-1": 175, "symmetry": "Bu (⊥ b)", "relative_intensity": 7, "raman_active": false, "kinetic_energy": "F 42%, Ca 37%, Ga 18%"}, {"frequency_cm-1": 180, "symmetry": "Ag", "relative_intensity": null, "raman_active": true, "kinetic_energy": "F 74%, Ga 16%"}, {"frequency_cm-1": 185, "symmetry": "Bu (⊥ b)", "relative_intensity": 9, "raman_active": false, "kinetic_energy": "F 77%"}, {"frequency_cm-1": 186, "symmetry": "Bg", "relative_intensity": null, "raman_active": true, "kinetic_energy": "F 85%"}, {"frequency_cm-1": 186, "symmetry": "Au (∥ b)", "relative_intensity": 4, "raman_active": false, "kinetic_energy": "F 72%, Ca 17%"}, {"frequency_cm-1": 192, "symmetry": "Ag", "relative_intensity": null, "raman_active": true, "kinetic_energy": "F 80%, Ca 16%"}, {"frequency_cm-1": 193, "symmetry": "Au (∥ b)", "relative_intensity": 14, "raman_active": false, "kinetic_energy": "F 69%"}, {"frequency_cm-1": 197, "symmetry": "Bg", "relative_intensity": null, "raman_active": true, "kinetic_energy": "F 59%, Ca 34%"}, {"frequency_cm-1": 201, "symmetry": "Bu (⊥ b)", "relative_intensity": 24, "raman_active": false, "kinetic_energy": "F 77%"}, {"frequency_cm-1": 203, "symmetry": "Ag", "relative_intensity": null, "raman_active": true, "kinetic_energy": "F 90%"}, {"frequency_cm-1": 207, "symmetry": "Au (∥ b)", "relative_intensity": 0, "raman_active": false, "kinetic_energy": "F 92%"}, {"frequency_cm-1": 214, "symmetry": "Bu (⊥ b)", "relative_intensity": 1, "raman_active": false, "kinetic_energy": "F 77%, Cu 16%"}, {"frequency_cm-1": 216, "symmetry": "Au (∥ b)", "relative_intensity": 1, "raman_active": false, "kinetic_energy": "F 80%"}, {"frequency_cm-1": 217, "symmetry": "Ag", "relative_intensity": null, "raman_active": true, "kinetic_energy": "F 95%"}, {"frequency_cm-1": 217, "symmetry": "Bg", "relative_intensity": null, "raman_active": true, "kinetic_energy": "F 83%"}, {"frequency_cm-1": 222, "symmetry": "Bu (⊥ b)", "relative_intensity": 17, "raman_active": false, "kinetic_energy": "F 79%"}, {"frequency_cm-1": 227, "symmetry": "Bg", "relative_intensity": null, "raman_active": true, "kinetic_energy": "F 91%"}, {"frequency_cm-1": 231, "symmetry": "Bu (⊥ b)", "relative_intensity": 29, "raman_active": false, "kinetic_energy": "F 58%, Ca 24%"}, {"frequency_cm-1": 233, "symmetry": "Au (∥ b)", "relative_intensity": 68, "raman_active": false, "kinetic_energy": "F 68%, Ca 16%"}, {"frequency_cm-1": 234, "symmetry": "Bg", "relative_intensity": null, "raman_active": true, "kinetic_energy": "F 66%, Ca 29%"}, {"frequency_cm-1": 246, "symmetry": "Bu (⊥ b)", "relative_intensity": 16, "raman_active": false, "kinetic_energy": "F 55%, Ga 19%, Ca 16%"}, {"frequency_cm-1": 247, "symmetry": "Ag", "relative_intensity": null, "raman_active": true, "kinetic_energy": "F 66%, Ca 27%"}, {"frequency_cm-1": 260, "symmetry": "Bu (⊥ b)", "relative_intensity": 24, "raman_active": false, "kinetic_energy": "F 85%"}, {"frequency_cm-1": 263, "symmetry": "Au (∥ b)", "relative_intensity": 4, "raman_active": false, "kinetic_energy": "F 62%, Ca 18%, Ga 16%"}, {"frequency_cm-1": 265, "symmetry": "Bg", "relative_intensity": null, "raman_active": true, "kinetic_energy": "F 89%"}, {"frequency_cm-1": 266, "symmetry": "Ag", "relative_intensity": null, "raman_active": true, "kinetic_energy": "F 83%"}, {"frequency_cm-1": 272, "symmetry": "Ag", "relative_intensity": null, "raman_active": true, "kinetic_energy": "F 77%"}, {"frequency_cm-1": 275, "symmetry": "Au (∥ b)", "relative_intensity": 0, "raman_active": false, "kinetic_energy": "F 70%, Cu 19%"}, {"frequency_cm-1": 287, "symmetry": "Bg", "relative_intensity": null, "raman_active": true, "kinetic_energy": "F 65%, Ga 20%"}, {"frequency_cm-1": 289, "symmetry": "Au (∥ b)", "relative_intensity": 9, "raman_active": false, "kinetic_energy": "F 79%"}, {"frequency_cm-1": 293, "symmetry": "Bu (⊥ b)", "relative_intensity": 50, "raman_active": false, "kinetic_energy": "F 72%, Ga 19%"}, {"frequency_cm-1": 293, "symmetry": "Bg", "relative_intensity": null, "raman_active": true, "kinetic_energy": "F 73%"}, {"frequency_cm-1": 295, "symmetry": "Bu (⊥ b)", "relative_intensity": 3, "raman_active": false, "kinetic_energy": "F 79%"}, {"frequency_cm-1": 298, "symmetry": "Au (∥ b)", "relative_intensity": 64, "raman_active": false, "kinetic_energy": "F 86%"}, {"frequency_cm-1": 300, "symmetry": "Ag", "relative_intensity": null, "raman_active": true, "kinetic_energy": "F 98%"}, {"frequency_cm-1": 302, "symmetry": "Bu (⊥ b)", "relative_intensity": 7, "raman_active": false, "kinetic_energy": "F 80%"}, {"frequency_cm-1": 304, "symmetry": "Bg", "relative_intensity": null, "raman_active": true, "kinetic_energy": "F 90%"}, {"frequency_cm-1": 309, "symmetry": "Ag", "relative_intensity": null, "raman_active": true, "kinetic_energy": "F 85%"}, {"frequency_cm-1": 310, "symmetry": "Au (∥ b)", "relative_intensity": 13, "raman_active": false, "kinetic_energy": "F 85%"}, {"frequency_cm-1": 312, "symmetry": "Bu (⊥ b)", "relative_intensity": 25, "raman_active": false, "kinetic_energy": "F 78%, Ga 19%"}, {"frequency_cm-1": 316, "symmetry": "Bg", "relative_intensity": null, "raman_active": true, "kinetic_energy": "F 86%"}, {"frequency_cm-1": 321, "symmetry": "Ag", "relative_intensity": null, "raman_active": true, "kinetic_energy": "F 73%, Ga 22%"}, {"frequency_cm-1": 322, "symmetry": "Au (∥ b)", "relative_intensity": 4, "raman_active": false, "kinetic_energy": "F 73%"}, {"frequency_cm-1": 329, "symmetry": "Ag", "relative_intensity": null, "raman_active": true, "kinetic_energy": "F 84%"}, {"frequency_cm-1": 329, "symmetry": "Bg", "relative_intensity": null, "raman_active": true, "kinetic_energy": "F 79%"}, {"frequency_cm-1": 338, "symmetry": "Au (∥ b)", "relative_intensity": 8, "raman_active": false, "kinetic_energy": "F 95%"}, {"frequency_cm-1": 338, "symmetry": "Bu (⊥ b)", "relative_intensity": 57, "raman_active": false, "kinetic_energy": "F 62%, Ca 18%"}, {"frequency_cm-1": 343, "symmetry": "Bg", "relative_intensity": null, "raman_active": true, "kinetic_energy": "F 90%"}, {"frequency_cm-1": 349, "symmetry": "Ag", "relative_intensity": null, "raman_active": true, "kinetic_energy": "F 89%"}, {"frequency_cm-1": 355, "symmetry": "Ag", "relative_intensity": null, "raman_active": true, "kinetic_energy": "F 95%"}, {"frequency_cm-1": 361, "symmetry": "Au (∥ b)", "relative_intensity": 0, "raman_active": false, "kinetic_energy": "F 88%"}, {"frequency_cm-1": 361, "symmetry": "Bu (⊥ b)", "relative_intensity": 13, "raman_active": false, "kinetic_energy": "F 88%"}, {"frequency_cm-1": 365, "symmetry": "Bg", "relative_intensity": null, "raman_active": true, "kinetic_energy": "F 92%", "motion": "stretches Ga–F"}, {"frequency_cm-1": 379, "symmetry": "Bu (⊥ b)", "relative_intensity": 10, "raman_active": false, "kinetic_energy": "F 76%"}, {"frequency_cm-1": 387, "symmetry": "Au (∥ b)", "relative_intensity": 0, "raman_active": false, "kinetic_energy": "F 78%"}, {"frequency_cm-1": 394, "symmetry": "Ag", "relative_intensity": null, "raman_active": true, "kinetic_energy": "F 98%", "motion": "stretches Ga–F"}, {"frequency_cm-1": 409, "symmetry": "Au (∥ b)", "relative_intensity": 4, "raman_active": false, "kinetic_energy": "F 97%", "motion": "stretches Ga–F"}, {"frequency_cm-1": 412, "symmetry": "Bg", "relative_intensity": null, "raman_active": true, "kinetic_energy": "F 89%"}, {"frequency_cm-1": 426, "symmetry": "Ag", "relative_intensity": null, "raman_active": true, "kinetic_energy": "F 89%", "motion": "stretches Ga–F"}, {"frequency_cm-1": 426, "symmetry": "Bu (⊥ b)", "relative_intensity": 17, "raman_active": false, "kinetic_energy": "F 94%", "motion": "stretches Ga–F"}, {"frequency_cm-1": 432, "symmetry": "Bg", "relative_intensity": null, "raman_active": true, "kinetic_energy": "F 85%", "motion": "stretches Ga–F"}, {"frequency_cm-1": 463, "symmetry": "Bu (⊥ b)", "relative_intensity": 17, "raman_active": false, "kinetic_energy": "F 85%", "motion": "stretches Ga–F"}, {"frequency_cm-1": 467, "symmetry": "Au (∥ b)", "relative_intensity": 66, "raman_active": false, "kinetic_energy": "F 85%", "motion": "stretches Ga–F"}, {"frequency_cm-1": 470, "symmetry": "Ag", "relative_intensity": null, "raman_active": true, "kinetic_energy": "F 86%", "motion": "stretches Ga–F"}, {"frequency_cm-1": 482, "symmetry": "Bg", "relative_intensity": null, "raman_active": true, "kinetic_energy": "F 89%", "motion": "stretches Ga–F"}, {"frequency_cm-1": 491, "symmetry": "Bu (⊥ b)", "relative_intensity": 100, "raman_active": false, "kinetic_energy": "F 80%", "motion": "stretches Ga–F"}, {"frequency_cm-1": 493, "symmetry": "Au (∥ b)", "relative_intensity": 7, "raman_active": false, "kinetic_energy": "F 77%", "motion": "stretches Ga–F and Cu–F"}, {"frequency_cm-1": 517, "symmetry": "Bu (⊥ b)", "relative_intensity": 18, "raman_active": false, "kinetic_energy": "F 71%, Cu 27%", "motion": "stretches Cu–F"}, {"frequency_cm-1": 525, "symmetry": "Ag", "relative_intensity": null, "raman_active": true, "kinetic_energy": "F 81%, Ga 19%", "motion": "stretches Ga–F"}, {"frequency_cm-1": 528, "symmetry": "Bg", "relative_intensity": null, "raman_active": true, "kinetic_energy": "F 75%, Ga 24%", "motion": "stretches Ga–F"}, {"frequency_cm-1": 528, "symmetry": "Au (∥ b)", "relative_intensity": 5, "raman_active": false, "kinetic_energy": "F 75%, Ga 22%", "motion": "stretches Ga–F"}, {"frequency_cm-1": 530, "symmetry": "Bu (⊥ b)", "relative_intensity": 99, "raman_active": false, "kinetic_energy": "F 75%, Ga 25%", "motion": "stretches Ga–F"}, {"frequency_cm-1": 537, "symmetry": "Ag", "relative_intensity": null, "raman_active": true, "kinetic_energy": "F 83%, Ga 17%", "motion": "stretches Ga–F"}, {"frequency_cm-1": 544, "symmetry": "Bg", "relative_intensity": null, "raman_active": true, "kinetic_energy": "F 87%", "motion": "stretches Ga–F"}, {"frequency_cm-1": 549, "symmetry": "Au (∥ b)", "relative_intensity": 11, "raman_active": false, "kinetic_energy": "F 97%", "motion": "stretches Ga–F"}, {"frequency_cm-1": 550, "symmetry": "Bu (⊥ b)", "relative_intensity": 4, "raman_active": false, "kinetic_energy": "F 98%", "motion": "stretches Ga–F"}, {"frequency_cm-1": 551, "symmetry": "Ag", "relative_intensity": null, "raman_active": true, "kinetic_energy": "F 94%", "motion": "stretches Ga–F"}, {"frequency_cm-1": 555, "symmetry": "Bg", "relative_intensity": null, "raman_active": true, "kinetic_energy": "F 90%", "motion": "stretches Ga–F"}, {"frequency_cm-1": 562, "symmetry": "Au (∥ b)", "relative_intensity": 0, "raman_active": false, "kinetic_energy": "F 70%, Cu 18%", "motion": "stretches Cu–F and Ga–F"}]}, "structure": {"cell": {"a": 13.759, "b": 5.327, "c": 14.685, "beta": 91.78}, "sites": [["Ba", "8f", 0.1908, 0.4356, 0.1206], ["Ca", "4e", 0, 0.9189, 0.25], ["Cu", "4a", 0, 0, 0], ["Ga", "8f", 0.1203, 0.4767, 0.3758], ["F", "8f", 0.0073, 0.4335, 0.6548], ["F", "8f", 0.0552, 0.059, 0.1158], ["F", "8f", 0.0846, 0.2933, 0.481], ["F", "8f", 0.1221, 0.2043, 0.2945], ["F", "8f", 0.1336, 0.2338, 0.9529], ["F", "8f", 0.1583, 0.3042, 0.7778], ["F", "8f", 0.2492, 0.0822, 0.5933]], "relaxed_in": "r²SCAN", "starting_structure": "a calculated one from the Materials Project"}, "ground_state": {"method": "r²SCAN", "program": "dft", "energy_above_hull_meV_per_atom": 0, "magnetic_order": "ferromagnetic", "kind_of_order_is_decided_in_this_method": false}, "notes_on_the_results": {"notes": ["The second strongest line, at 530 cm⁻¹, is 99% as strong as the strongest, so a small error could make them change places.", "The Born charges, as means over directions and each element's atoms, are 2.68 for Ba, 2.45 for Ca, 2.08 for Cu, 2.99 for Ga and −1.13 for F. A line's dipole needn't follow from the mean Born charges, since their principal values run from −1.65 to −0.66 for F.", "The remaining notes are on the crystal's structure and ground state.", "The magnetic order is undecided, since the lowest states are too close to rank with confidence.", "Without a U, the gap in r²SCAN of a compound with moments on an open d shell can be several times too narrow."]}, "run_times": {"this_property": ["r²SCAN finite-difference Γ-point phonons with their ground state (40 atoms, 30 k-points, spin-polarised): 58 min on 16 vCPUs (Intel Xeon).", "r²SCAN single point with Berry-phase polarisation, 61 runs (40 atoms, 72 k-points, spin-polarised): 44 s to 3.6 min each on 16 vCPUs, summing to 2.1 h.", "HSE06 single point (40 atoms, 12 k-points, spin-polarised): 52 s on 16 vCPUs (AMD EPYC).", "HSE06 DFPT permittivity and Born charges with their ground state (40 atoms, 12 k-points, further k-points of its own for the field's response, spin-polarised): 18 min on 32 vCPUs (Intel Xeon).", "Together these used 59 vCPU-hours."]}}